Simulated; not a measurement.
{"material": "amorphous SiO₂/largely crystalline HfO₂ with an oxide layer of 50% Be and 50% Mg, at 10.9×10¹⁴ cations/cm²", "family": "thinner and thicker dipole layers between amorphous silica and largely crystalline hafnia", "design": {"dopant": "Be", "codopant": "Mg", "share": 50, "cations": 12}, "added_cations_1e14_per_cm2": {"Be": 5.44, "Mg": 5.44}, "method": "Learned potentials made this structure. NEP89 quenched the two films, and PET-MAD relaxed them, and then, with every mass set to 25 u, melted the middle of the stack at 5000 K, held it at 3200 K for 4.5 ps, cooled it to 1400 K in 9 ps and then to 100 K, and relaxed it. r²SCAN at 500 eV (PAW, Γ point, dipole correction) then relaxed it for up to 12 steps, towards 0.12 eV/Å. Atoms tagged 0 stayed where the potentials put them, and those tagged 2 moved as one body. The undoped stacks' and crystalline oxides' values were calculated beforehand in the DFT code, with the same PAW files. A threshold shift is the vacuum step of a blank, which is the same stack with a layer of HfO₂, less this stack's. The blank's layer has as many cations as this one. What HSE06 adds to the blank is taken from a blank with eight. No cell was tested for whether bonds still join the silica to the hafnia.", "check_against_measurements": "At this dose the method failed its check. With La, Al and Y, mean shifts from the blank were 0.37 V off, where predicting no shift gives 0.29, though the three came out in the measured order. From the stack with no layer, which wasn't the check's zero, they were 0.20 V off. The measured values were interpolated or scaled from other doses, and the other elements and quantities are unchecked at this one. No measured shift was compared for Be. Measured with Mg alone, in other stacks: −0.2 V (Ritzenthaler et al., ICICDT 2015) and −0.5 V (Sato et al., VLSI Symposium 2008), both at unknown doses.", "limits": "There is no silicon channel, gate metal or fixed charge, and the layer was put at the interface by hand. The potentials have no explicit long-range electrostatics. PET-MAD's energies favour large dipoles more than r²SCAN's do, so it probably exaggerates differences between layers. The slab's free faces can set its gap. The melt's height is fixed by an assumed volume for each oxide, which the added thickness mostly repeats.", "note": "This is one small glass. Its step scatters from glass to glass by 0.6 to 1.2 V, depending on the layer, so only the mean of many is a prediction. A state's shares are as the DFT code divides it among the atoms, and another division would give other shares.", "zero_of_the_shifts": "The blank only adds HfO₂ to HfO₂, which should shift nothing, yet its vacuum step lies 0.41 ± 0.05 V from that of the stack with no layer, for an unknown cause. So the zero of these shifts is unsure by about that much, and those from the blank were mostly more negative than the measured ones. This layer's mean shift is negative from the blank and positive from the stack with no layer, so the calculation doesn't show which way it moves a threshold.", "threshold_shift_of_all_cells_V": {"mean": -0.399, "standard_error": 0.084, "cells": 128, "mean_from_the_stack_with_no_layer": 0.011}, "r2SCAN": {"vacuum_step_hafnia_less_silica_eV": -2.979, "slab_gap_eV": 2.568, "highest_filled_state_shares": {"O": 0.94, "Si": 0.03, "Hf": 0.0, "Mg": 0.02, "Be": 0.0}, "lowest_empty_state_shares": {"O": 0.39, "Si": 0.0, "Hf": 0.61, "Mg": 0.0, "Be": 0.0}, "threshold_shift_V": 1.64, "largest_force_left_eV_per_angstrom": 0.095, "dopants": {"Be": {"effective_coordination_number": 3.18, "oxygen_bond_angstrom": 1.573, "share_of_its_oxygens_on_Si": 0.56, "share_of_its_oxygens_on_Hf": 0.56}, "Mg": {"effective_coordination_number": 3.81, "oxygen_bond_angstrom": 1.98, "share_of_its_oxygens_on_Si": 0.71, "share_of_its_oxygens_on_Hf": 0.38}}, "Si_O_Si_bridges": 37, "oxygens_on_one_Si": 22, "O_O_bonds": 0}, "structure_from_the_learned_potentials": {"cell_angstrom": [10.5, 10.5, 29.0], "elements": "O O O O O O O O O O Si O O Si O Si O Si Si Si O O Si O Si Si O O O O O O O O O Si Si Si Si O O O O Si Si Si Si O O O O O O Si O Si Si Si O Si Si O O O Si O O O O O O O Hf O O Hf O O O Hf Hf O Hf O Hf Hf Hf Hf O Hf O O Hf O O O Hf Hf Hf O O O O O O O O O O O O Hf Hf O Hf Hf O O O Hf O O Hf O O O O O Hf O O O O O O Hf O O Hf O O O O Hf Mg O O O Be Be O Mg Be O O O Mg Mg Mg O Be Be Mg O O O Be O", "tags": "000000101001100110010111001110000001011111110011010100101011101010111111111211222211112211212122112222211112221211221211111121212122122122112222111111111111111111111111", "positions_angstrom": [[5.554, 1.892, 6.476], [6.562, 4.452, 5.968], [10.26, 9.547, 7.913], [0.335, 1.472, 9.032], [4.855, 10.169, 7.84], [3.696, 0.195, 5.5], [5.814, 5.431, 13.11], [0.95, 10.071, 5.587], [9.251, 9.272, 12.128], [6.982, 8.707, 7.941], [5.445, 3.518, 6.77], [4.794, 8.183, 16.171], [3.04, 3.759, 14.977], [2.313, 3.588, 6.404], [0.058, 5.784, 8.179], [3.478, 7.196, 9.77], [7.99, 4.956, 16.279], [0.138, 5.9, 6.564], [1.889, 1.726, 8.636], [5.104, 0.638, 16.054], [4.656, 7.613, 8.746], [2.014, 7.188, 9.06], [9.558, 5.488, 16.408], [8.046, 3.726, 9.687], [2.177, 0.62, 5.96], [10.296, 10.442, 9.242], [3.202, 8.383, 13.855], [0.533, 3.022, 14.1], [7.779, 6.8, 12.168], [8.821, 9.131, 5.883], [3.919, 3.954, 6.312], [5.776, 3.847, 8.36], [0.394, 7.495, 6.215], [2.238, 0.575, 7.568], [6.264, 9.827, 5.7], [5.684, 9.906, 11.796], [7.304, 8.705, 6.328], [4.191, 3.586, 16.176], [0.718, 6.313, 9.531], [8.049, 4.355, 12.507], [8.813, 0.078, 9.92], [6.303, 5.481, 10.448], [3.267, 8.097, 11.14], [2.664, 5.028, 11.325], [7.601, 5.665, 6.41], [6.919, 4.729, 9.164], [1.92, 2.507, 14.617], [7.036, 0.327, 11.921], [7.612, 5.646, 8.033], [3.694, 5.668, 10.257], [9.173, 5.46, 5.964], [9.299, 1.536, 12.111], [2.057, 3.175, 7.951], [10.387, 9.056, 6.371], [0.676, 9.677, 10.389], [5.102, 0.3, 6.356], [2.588, 7.722, 12.583], [5.566, 8.991, 8.706], [1.192, 5.115, 10.589], [8.585, 0.21, 11.535], [6.919, 5.439, 11.944], [7.103, 7.134, 5.873], [4.683, 0.365, 17.603], [1.957, 2.213, 5.538], [0.002, 8.544, 11.333], [1.336, 4.87, 6.054], [5.66, 9.505, 10.221], [4.43, 0.334, 12.297], [3.248, 3.754, 12.06], [10.203, 7.254, 10.399], [2.787, 1.625, 9.916], [5.842, 8.666, 12.769], [1.31, 7.966, 17.775], [8.499, 4.34, 19.104], [8.271, 9.719, 19.79], [1.33, 7.218, 21.968], [8.35, 6.776, 19.866], [8.242, 2.26, 15.538], [8.33, 5.853, 23.444], [10.081, 4.553, 23.072], [4.833, 1.969, 21.971], [4.833, 5.85, 23.44], [10.138, 5.412, 19.471], [8.284, 1.72, 19.926], [1.205, 2.779, 17.784], [8.444, 8.234, 18.455], [6.579, 9.802, 23.07], [6.583, 4.557, 23.071], [1.825, 1.898, 16.153], [6.557, 0.28, 19.305], [6.579, 8.33, 21.678], [1.257, 6.862, 19.78], [1.33, 1.968, 21.972], [10.37, 9.181, 18.607], [1.329, 8.658, 23.493], [8.328, 0.6, 23.447], [4.666, 8.158, 18.196], [9.856, 0.501, 19.427], [10.078, 9.804, 23.071], [3.081, 3.079, 21.686], [10.081, 3.08, 21.684], [8.327, 8.659, 23.49], [4.834, 3.41, 23.497], [3.523, 3.455, 17.706], [9.143, 0.004, 14.763], [4.742, 6.903, 19.83], [1.352, 4.282, 19.272], [4.827, 0.6, 23.443], [10.081, 8.329, 21.681], [3.08, 8.331, 21.681], [4.992, 2.231, 15.798], [8.33, 7.218, 21.965], [3.097, 5.506, 19.408], [10.365, 4.184, 16.99], [4.83, 7.218, 21.966], [3.082, 4.553, 23.073], [2.752, 9.236, 18.312], [1.331, 5.849, 23.441], [6.51, 0.042, 15.512], [6.619, 5.295, 19.42], [9.971, 1.804, 17.894], [2.675, 6.071, 12.666], [9.629, 8.584, 14.879], [3.009, 6.678, 17.804], [8.331, 3.41, 23.497], [7.338, 1.094, 17.676], [10.078, 5.801, 21.485], [6.292, 3.712, 17.975], [8.331, 1.967, 21.972], [4.897, 1.82, 19.716], [1.33, 3.407, 23.5], [3.073, 0.552, 21.486], [4.766, 4.408, 19.761], [3.08, 5.802, 21.486], [10.076, 0.551, 21.487], [3.417, 0.38, 19.301], [4.83, 8.658, 23.494], [6.578, 0.552, 21.486], [8.173, 2.85, 17.429], [4.823, 9.617, 19.839], [1.327, 0.599, 23.445], [6.582, 5.802, 21.483], [6.583, 3.08, 21.683], [3.079, 9.805, 23.071], [8.175, 5.76, 14.026], [0.832, 8.407, 15.953], [5.109, 4.866, 15.886], [4.017, 10.394, 15.079], [7.067, 7.84, 13.016], [3.976, 8.813, 15.059], [6.569, 8.966, 18.128], [9.51, 1.889, 14.052], [6.381, 5.148, 16.76], [9.854, 6.223, 15.028], [0.978, 8.13, 12.573], [9.924, 6.543, 17.711], [3.264, 1.858, 11.66], [6.701, 8.589, 15.864], [4.108, 4.906, 13.665], [7.729, 7.757, 14.411], [3.659, 0.364, 13.653], [7.92, 0.721, 15.534], [8.932, 3.237, 11.214], [2.612, 1.478, 13.563], [8.602, 8.591, 16.543], [6.396, 6.396, 17.793], [4.924, 3.193, 18.787], [1.488, 1.396, 19.452]]}, "structure_after_r2SCAN": {"cell_angstrom": [10.5, 10.5, 29.0], "elements": "O O O O O O O O O O Si O O Si O Si O Si Si Si O O Si O Si Si O O O O O O O O O Si Si Si Si O O O O Si Si Si Si O O O O O O Si O Si Si Si O Si Si O O O Si O O O O O O O Hf O O Hf O O O Hf Hf O Hf O Hf Hf Hf Hf O Hf O O Hf O O O Hf Hf Hf O O O O O O O O O O O O Hf Hf O Hf Hf O O O Hf O O Hf O O O O O Hf O O O O O O Hf O O Hf O O O O Hf Mg O O O Be Be O Mg Be O O O Mg Mg Mg O Be Be Mg O O O Be O", "tags": "000000101001100110010111001110000001011111110011010100101011101010111111111211222211112211212122112222211112221211221211111121212122122122112222111111111111111111111111", "positions_angstrom": [[5.554, 1.892, 6.476], [6.562, 4.452, 5.968], [10.26, 9.547, 7.913], [0.335, 1.472, 9.032], [4.855, 10.169, 7.84], [3.696, 0.195, 5.5], [5.924, 5.486, 13.097], [0.95, 10.071, 5.587], [9.316, 9.274, 12.123], [6.982, 8.707, 7.941], [5.445, 3.518, 6.77], [5.093, 8.172, 16.08], [3.291, 3.745, 14.937], [2.313, 3.588, 6.404], [0.058, 5.784, 8.179], [3.488, 7.18, 9.76], [8.283, 4.926, 16.221], [0.138, 5.9, 6.564], [1.889, 1.726, 8.636], [5.38, 0.605, 15.962], [4.656, 7.613, 8.746], [2.029, 7.167, 9.053], [9.844, 5.466, 16.322], [8.049, 3.723, 9.671], [2.177, 0.62, 5.96], [10.296, 10.442, 9.242], [3.357, 8.271, 13.856], [0.764, 3.075, 14.083], [7.913, 6.789, 12.071], [8.821, 9.131, 5.883], [3.919, 3.954, 6.312], [5.776, 3.847, 8.36], [0.394, 7.495, 6.215], [2.238, 0.575, 7.568], [6.264, 9.827, 5.7], [5.82, 9.902, 11.785], [7.304, 8.705, 6.328], [4.474, 3.555, 16.105], [0.749, 6.278, 9.524], [8.154, 4.355, 12.466], [8.824, 0.066, 9.921], [6.323, 5.475, 10.459], [3.288, 8.082, 11.136], [2.687, 4.991, 11.294], [7.601, 5.665, 6.41], [6.919, 4.729, 9.164], [2.146, 2.526, 14.585], [7.132, 0.376, 11.929], [7.612, 5.646, 8.033], [3.715, 5.657, 10.246], [9.173, 5.46, 5.964], [9.439, 1.537, 12.066], [2.057, 3.175, 7.951], [10.387, 9.056, 6.371], [0.71, 9.679, 10.376], [5.102, 0.3, 6.356], [2.652, 7.694, 12.589], [5.566, 8.991, 8.706], [1.22, 5.05, 10.552], [8.671, 0.224, 11.533], [7.012, 5.446, 11.922], [7.103, 7.134, 5.873], [4.944, 0.311, 17.503], [1.957, 2.213, 5.538], [0.075, 8.55, 11.336], [1.336, 4.87, 6.054], [5.749, 9.473, 10.227], [4.545, 0.31, 12.242], [3.33, 3.747, 12.037], [10.298, 7.223, 10.463], [2.768, 1.62, 9.927], [6.042, 8.694, 12.799], [1.592, 7.952, 17.684], [8.794, 4.315, 19.047], [8.564, 9.69, 19.691], [1.623, 7.176, 21.889], [8.647, 6.754, 19.792], [8.522, 2.231, 15.474], [8.623, 5.811, 23.365], [10.373, 4.511, 22.994], [5.126, 1.927, 21.892], [5.126, 5.808, 23.361], [10.43, 5.393, 19.383], [8.589, 1.68, 19.867], [1.472, 2.76, 17.736], [8.72, 8.205, 18.351], [6.871, 9.76, 22.991], [6.876, 4.515, 22.992], [2.06, 1.884, 16.101], [6.843, 0.241, 19.238], [6.872, 8.287, 21.599], [1.546, 6.836, 19.708], [1.622, 1.925, 21.894], [10.661, 9.147, 18.53], [1.622, 8.616, 23.414], [8.621, 0.558, 23.369], [4.941, 8.15, 18.095], [10.153, 0.46, 19.35], [10.371, 9.762, 22.992], [3.374, 3.037, 21.608], [10.374, 3.037, 21.606], [8.62, 8.617, 23.411], [5.127, 3.368, 23.419], [3.813, 3.397, 17.639], [9.439, 0.008, 14.674], [5.03, 6.887, 19.746], [1.646, 4.264, 19.211], [5.12, 0.558, 23.364], [10.373, 8.287, 21.602], [3.373, 8.288, 21.602], [5.254, 2.195, 15.701], [8.623, 7.175, 21.887], [3.389, 5.485, 19.325], [10.666, 4.179, 16.931], [5.122, 7.176, 21.888], [3.374, 4.511, 22.994], [3.03, 9.215, 18.231], [1.624, 5.807, 23.362], [6.806, 0.022, 15.455], [6.907, 5.274, 19.338], [10.243, 1.786, 17.838], [2.666, 6.043, 12.632], [9.923, 8.588, 14.764], [3.293, 6.656, 17.723], [8.624, 3.368, 23.419], [7.551, 1.133, 17.643], [10.37, 5.759, 21.407], [6.578, 3.71, 17.914], [8.623, 1.925, 21.894], [5.188, 1.797, 19.634], [1.623, 3.365, 23.422], [3.366, 0.509, 21.408], [5.049, 4.385, 19.692], [3.373, 5.76, 21.408], [10.369, 0.509, 21.409], [3.7, 0.356, 19.208], [5.123, 8.616, 23.415], [6.87, 0.51, 21.408], [8.455, 2.833, 17.354], [5.093, 9.6, 19.76], [1.62, 0.557, 23.366], [6.875, 5.76, 21.404], [6.876, 3.038, 21.605], [3.372, 9.763, 22.992], [8.47, 5.76, 13.903], [1.104, 8.399, 15.879], [5.383, 4.838, 15.859], [4.306, 10.353, 14.972], [7.291, 7.86, 12.942], [4.265, 8.767, 14.941], [6.846, 8.944, 18.062], [9.78, 1.9, 13.968], [6.668, 5.119, 16.693], [10.137, 6.201, 14.943], [1.045, 8.192, 12.627], [10.201, 6.524, 17.624], [3.404, 1.848, 11.612], [6.997, 8.566, 15.754], [4.211, 4.931, 13.567], [8.044, 7.758, 14.305], [3.849, 0.386, 13.61], [8.207, 0.702, 15.397], [8.99, 3.22, 11.147], [2.784, 1.467, 13.539], [8.894, 8.581, 16.452], [6.708, 6.378, 17.717], [5.204, 3.173, 18.715], [1.766, 1.367, 19.406]]}, "run_times": ["melt and quench of 2 cells with the learned potential PET-MAD, 64 runs (168 atoms): 2,767 to 6,503 s each on 4 vCPUs (AMD EPYC, Intel Xeon).", "r²SCAN relaxation, 128 runs (168 atoms): 121 to 727 s each on 16 vCPUs (AMD EPYC, Intel Xeon).", "HSE06 single point, 4 runs (168 atoms): 395 to 955 s each on 16 vCPUs (AMD EPYC, Intel Xeon)."]}